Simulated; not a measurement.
{"formula": "Ag6ReCl12", "space_group": "R-3", "property": "relaxed structure and formation energy", "method": {"name": "r²SCAN+rVV10", "program": "dft"}, "notes": ["A learned potential took the relaxation's first steps, and DFT finished it. No distortion of lower symmetry was looked for, except any that an order of spins or orbitals brings, so the crystal may be unstable against one.", "The values with spin–orbit coupling rest on a further run, with no atom moved and the spins started along c. All the others leave it out.", "The hull is built from a list of measured and predicted phases of these elements, in the same method. Most of those were relaxed by a learned potential and then loosely by DFT, which in a few left the potential's cell as it was.", "In our tests the cohesive energies of 22 transition metals missed by 0.4 eV per atom on average, and a compound carries its elements' errors in proportion.", "The states at the Fermi level are averaged over about 0.1 eV.", "A label such as Cl1 counts that element's sites, in the structure's order.", "The formation energy is relative to fcc Ag, hcp Re and Cl₂ molecules.", "Our list of phases has no other structure of this formula, so none was compared.", "Without a U, r²SCAN+rVV10 can turn an insulating oxide or halide with moments into a metal.", "The magnetic orders were compared without spin–orbit coupling, which is strong on Re, and can change which is lowest.", "r²SCAN+rVV10 can give a metal moments that are too large, or that the real one lacks, and can choose the wrong order."], "values": {"formation_energy_eV_per_atom": -0.722, "energy_above_hull_meV_per_atom": 11, "cohesive_energy_eV_per_atom": 2.97, "band_gap_eV": 0.0, "states_at_fermi_level_per_eV_per_atom": 0.42, "unenhanced_sommerfeld_coefficient_mJ_per_K2_per_mol_of_atoms": 0.98, "density_g_per_cm3": 4.8, "volume_Å3_per_atom": 22.92, "magnetic_order": "ferromagnetic", "kind_of_order_is_decided_in_this_method": true, "net_moment_μB_per_formula_unit": 1.07, "formation_energy_with_spin_orbit_eV_per_atom": -0.718, "band_gap_with_spin_orbit_eV": 0.0, "states_at_fermi_level_with_spin_orbit_per_eV_per_atom": 0.41, "dimensions_of_bonding": 3, "is_polar": false, "nearest_neighbours_Å": {"Re–Cl": 2.33, "Ag–Cl": 2.5}, "neighbours": {"Ag": "6 Cl at 2.50 to 3.10 Å [1 more Cl at 3.40 Å]", "Re": "6 Cl at 2.33 Å [ReCl₆ octahedron]", "Cl1": "4 Ag at 2.50 to 2.90 Å", "Cl2": "1 Re at 2.33 Å and 2 Ag at 2.73 and 3.10 Å"}, "shortest_distances_of_other_pairs_Å": {"Ag–Ag": 3.89}, "lowest_mixture_of_other_formulas": [{"formula": "Ag3Cl4", "space_group": "P-1", "share_of_atoms": 0.553, "formation_energy_eV_per_atom": -0.66, "structure_is_by_analogy": true}, {"formula": "Ag2ReCl6", "space_group": "R-3", "share_of_atoms": 0.355, "formation_energy_eV_per_atom": -0.827, "structure_is_from": "the Materials Project"}, {"formula": "ReCl6", "space_group": "R-3", "share_of_atoms": 0.092, "formation_energy_eV_per_atom": -0.808, "structure_is_from": "the Materials Project"}], "energy_above_that_mixture_meV_per_atom": 11}, "structure": {"cell": {"a": 11.399, "c": 11.611}, "sites": [["Ag", "18f", 0.0255, 0.2577, 0.6301], ["Re", "3a", 0, 0, 0], ["Cl", "18f", 0.0101, 0.2081, 0.3839], ["Cl", "18f", 0.0323, 0.1809, 0.8849]], "relaxed_in": "r²SCAN+rVV10", "before_relaxation": {"source": "a calculated one from the Alexandria database", "space_group": "R-3", "cell": {"a": 11.527, "c": 12.453}, "sites": [["Ag", "18f", 0.0245, 0.2538, 0.6265], ["Re", "3a", 0, 0, 0], ["Cl", "18f", 0.0095, 0.2157, 0.3884], ["Cl", "18f", 0.0348, 0.1795, 0.8928]]}}, "notes_on_the_results": {"notes": ["Through its 6 Cl, Ag shares edges with 5 Ag, and corners with 4 Ag (Ag–Cl–Ag 118 to 138°) and 2 Re. Through its 6 Cl, Re shares corners with 12 Ag.", "The strongest bonds, judged by their lengths, form a three-dimensional network, which would be layers without the Ag–Cl bonds of 2.90 Å or more.", "Its Fermi level lies about 0.3 eV below a gap of about 0.8 eV, with 2 holes between them for every 19 atoms."], "on_the_method": {"known_error": "On compounds with a large volume per atom in our tests, it missed measured formation enthalpies by 0.06 eV per atom and volumes by 1.7% on average. Its competing phases and elements may have used any of our builds. Put on one zero, their energies agreed within 0.13 meV per atom in nine of ten, but about one magnetic run in fifty ended in another state."}}, "run_times": {"relaxation_and_ground_state": ["The learned potential PET-MAD, first guess at the structure, which DFT may not use (19 atoms): 15 s on 4 vCPUs (Intel Xeon).", "r²SCAN+rVV10 single point, 25 runs (spin-polarised): from 10 s (19 atoms, 54 k-points, light settings) to 12 min (76 atoms, 128 k-points) on 16 vCPUs (Intel Xeon), summing to 29 min.", "r²SCAN+rVV10 single point (19 atoms, 54 k-points, light settings): 16 s on 4 vCPUs (Intel Xeon).", "r²SCAN+rVV10 relaxation (19 atoms, 100 k-points, spin-polarised, 6 steps): 41 s on 16 vCPUs (Intel Xeon).", "r²SCAN+rVV10 single point with band energies, 2 runs (19 atoms, 8×8×8 k-mesh, spin-polarised): 60 s (bands at 42 k-points) and 2.3 min (bands at 108 k-points) on 16 vCPUs (Intel Xeon).", "r²SCAN+rVV10 single point with density of states (19 atoms, 54 k-points, 432-point k-mesh for the density of states, spin-polarised): 26 s on 16 vCPUs (Intel Xeon).", "r²SCAN+rVV10+SOC single point with density of states (19 atoms, 54 k-points, 432-point k-mesh for the density of states): 2.2 min on 16 vCPUs (Intel Xeon).", "Together these used 9.5 vCPU-hours."]}}